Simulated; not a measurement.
{"formula": "CoSnO3", "space_group": "R3c", "property": "dielectric response", "method": {"name": "r²SCAN+U (U = 2.3 eV on Co) finite displacements for the vibrations and the Born charges, by forces and Berry phases, and PBEsol+U (U = 3.32 eV on Co) perturbation theory for the electronic permittivity, at 0 K, in its magnetic order", "program": "dft", "known_error": "In our tests on magnetic insulators, nearly all with a U, PBEsol's electronic permittivity on its own structures was typically 17% above the measured one (17 crystals, whose mean errors ran from 5 to 40%), and in CrN, where it stood in as it does here, both permittivities were about 35% above those of one measured film."}, "notes": ["The indices and the reflectance, at normal incidence, hold well below the gap and above the vibrations, and the polarisability is by Clausius and Mossotti's relation. A single permittivity is a mean over directions, and the single index and the reflectance follow from the mean electronic permittivity. The principal indices are listed lowest first, and the birefringence is their spread.", "Tensors have x along a and y in the plane of a and b, and a Born tensor is that of the atom at its site's listed position, with a row for each direction of the field.", "The listed frequencies are harmonic, at Γ and transverse, with each degenerate set given once. Stability away from Γ wasn't calculated.", "The static permittivity is for a cell that keeps its shape, so it leaves out any part from a piezoelectric strain.", "The values leave out spin–orbit coupling.", "The remaining notes are on the crystal's structure and ground state.", "In our tests on oxides, the gap in r²SCAN with a U missed measured ones by 0.5 eV on average, and was about as often too wide as too narrow.", "r²SCAN+U can choose the wrong magnetic order, or give one to a crystal that really has none."], "caution": "Some of these results are doubtful; see the notes after them.", "values": {"static_permittivity": 12.9, "electronic_permittivity": 5.24, "ionic_permittivity": 7.68, "refractive_index": 2.29, "principal_refractive_indices": [2.236, 2.315, 2.315], "birefringence": 0.08, "reflectance_below_the_gap": 0.154, "electronic_polarisability_Å3_per_formula_unit": 7.89, "static_permittivity_tensor": [[11.6, 0, 0], [0, 11.6, 0], [0, 0, 15.6]], "electronic_permittivity_tensor": [[5.36, 0, 0], [0, 5.36, 0], [0, 0, 5.0]], "born_charges_e": [{"site": "Co", "mean": 2.2, "tensor": [[2.24, 0.01, 0], [-0.01, 2.24, 0], [0, 0, 2.13]]}, {"site": "Sn", "mean": 4.26, "tensor": [[4.26, 0.24, 0], [-0.24, 4.26, 0], [0, 0, 4.27]]}, {"site": "O", "mean": -2.16, "tensor": [[-2.03, -0.06, 0.26], [-0.1, -2.3, -0.44], [0.33, -0.45, -2.13]]}], "infrared_active_frequencies_cm-1": [189, 198, 212, 248, 259, 261, 302, 402, 448, 464, 522, 588, 638], "permittivity_that_each_adds": [0.19, 0.0, 0.21, 0.28, 2.92, 0.38, 0.17, 2.3, 0.12, 0.38, 0.2, 0.31, 0.22], "other_optical_frequencies_cm-1": [145, 281, 402, 524, 695], "highest_polar_longitudinal_frequency_cm-1": 682}, "structure": {"cell": {"a": 5.285, "c": 13.996}, "sites": [["Co", "6a", 0, 0, 0], ["Sn", "6a", 0, 0, 0.2128], ["O", "18b", 0.0382, 0.3601, 0.2796]], "relaxed_in": "r²SCAN+U (U = 2.3 eV on Co)", "starting_structure": "a calculated one from the Alexandria database"}, "ground_state": {"method": "r²SCAN+U", "program": "dft", "energy_above_hull_meV_per_atom": 11, "magnetic_order": "antiferromagnetic"}, "notes_on_the_results": {"notes": ["Perturbation theory here doesn't take r²SCAN with spin, so the electronic permittivity is PBEsol+U's, on the same structure. HSE06 gave no electronic permittivity. The response to a field didn't converge with the k-points of our usual mesh, and no finer one was run. So PBEsol stood in for HSE06, with a U of 3.32 eV on Co. In our tests PBEsol+U's value was 8 to 34% above HSE06's in seven magnets, and 81% in one with a narrow gap, so it doesn't compare well with another crystal's in HSE06.", "Of the 7.68 that the ions add to the mean permittivity, 2.92 comes from the vibration at 259 cm⁻¹ (kinetic energy 82% O and 17% Sn) and 2.30 from that at 402 cm⁻¹ (85% O and 11% Co). The lowest vibration that adds 0.1 or more is at 189 cm⁻¹ (71% Co and 26% Sn), and adds 0.19. The polar vibrations' mean frequency, weighted by what each adds and taken over inverse squares, is 302 cm⁻¹.", "The lowest optical vibration's kinetic energy is 67% Co and 31% Sn, and the highest one's 100% O.", "For comparison, the crystal was relaxed again and calculated wholly in PBEsol, with a U of 3.32 eV on Co. Its volume there is 0.5% smaller. Its gap on the k-mesh is then 0.89 eV. That gives a mean electronic permittivity of 5.38 and a static one of 13.2, with the lowest vibration at 144 cm⁻¹. That relaxation, and any run in PBEsol with phonons or Berry phases, count in this record's times, but not in its values.", "A separate calculation in HSE06, on the structure that is given, and free to go on to a finer k-mesh, gave a mean electronic permittivity of 4.25."]}, "run_times": {"this_property": ["r²SCAN+U finite-difference Γ-point phonons with their ground state (10 atoms, 5×5×5 k-mesh, spin-polarised): 2.7 min on 16 vCPUs (AMD EPYC).", "r²SCAN+U single point with Berry-phase polarisation (10 atoms, 6×6×6 k-mesh, spin-polarised): 16 s on 4 vCPUs (AMD EPYC).", "r²SCAN+U single point with Berry-phase polarisation, 10 runs (10 atoms, 6×6×6 k-mesh, spin-polarised): 15 to 25 s each on 16 vCPUs (AMD EPYC), summing to 3.5 min.", "HSE06 single point (10 atoms, 50 k-points, spin-polarised): 60 s on 16 vCPUs (AMD EPYC).", "HSE06 DFPT permittivity and Born charges with their ground state (10 atoms, 50 k-points, spin-polarised): 17 min on 16 vCPUs (AMD EPYC).", "PBEsol+U single point, 9 runs (10 atoms, spin-polarised): from 5 s (4×4×4 k-mesh, light settings) to 31 s (8×8×8 k-mesh) on 4 vCPUs (AMD EPYC), summing to 2.1 min.", "PBEsol+U search for the lowest filling of the orbitals, 3 runs (10 atoms, 3×3×3 k-mesh, spin-polarised, light settings): 4 to 17 s each on 4 vCPUs (AMD EPYC), summing to 26 s.", "PBEsol+U single point with band energies, 2 runs (10 atoms, 7×7×7 k-mesh, spin-polarised): 10 s (bands at 91 k-points) and 17 s (bands at 175 k-points) on 16 vCPUs (AMD EPYC).", "PBEsol+U single point with band energies, 3 runs (10 atoms, 7×7×7 k-mesh, spin-polarised): from 13 s to 21 s (both of those: bands at 10 k-points) on 4 vCPUs (AMD EPYC), summing to 48 s.", "PBEsol+U DFPT permittivity and Born charges with their ground state (10 atoms, 6×6×6 k-mesh, further k-points of its own for the field's response, spin-polarised): 61 s on 16 vCPUs (AMD EPYC).", "PBEsol+U relaxation (10 atoms, 108 k-points, spin-polarised, 6 steps): 27 s on 4 vCPUs (AMD EPYC).", "PBEsol+U relaxation (10 atoms, 196 k-points, spin-polarised, 2 steps): 9 s on 16 vCPUs (AMD EPYC).", "PBEsol+U DFPT Γ-point phonons, permittivity and Born charges with their ground state (10 atoms, 6×6×6 k-mesh, further k-points of its own for the field's response, spin-polarised): 2.9 min on 16 vCPUs (Intel Xeon).", "Together these used 8.0 vCPU-hours."]}}